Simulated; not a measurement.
{"formula": "Lu3Pd2Ga9", "space_group": "Immm", "property": "optical response and colour of a metal", "method": {"name": "r²SCAN", "program": "dft", "known_error": "In our tests on 21 metals, its reflectance near 633 nm missed the measured one by 4 percentage points in the median, but by 19 to 28 in copper, TiN and AuAl₂, and in an earlier test by 38 in VN."}, "notes": ["The spectrum is that of independent particles, without local fields or spin–orbit coupling. The free electrons' damping isn't calculated, but taken as 0.1 eV. The transitions between bands are smeared by 0.1 eV, and their lifetimes, which would smooth peaks and dips, are left out.", "A reflectance is a flat surface's at normal incidence, and the colour is that of its mirror reflection in daylight. They and ε are means over polarisations. The film is free-standing and has that mean ε, and the sunlight is AM1.5G. The sphere is far smaller than the wavelength, and a value for a range is a mean over photon energy.", "The lowest plasmon is taken as the first energy at which ε₁ rises through zero with an ε₂ under 2, or under 5 if that zero is sharp. The strongest peak of energy loss can lie far higher. Over 8 eV ε₁ often grazes zero, so the plasmon can be many eV wide, and another zero could have counted. Its energy hasn't been tested against measurement."], "values": {"unscreened_plasma_energy_of_free_electrons_eV": 2.94, "least_unscreened_plasma_energy_over_polarisations_eV": 2.69, "polarisation_of_plasmon_and_onset": "along a", "lowest_plasmon_eV": 14.84, "interband_onset_eV": null, "reflectance_percent": {"450 nm": 59, "550 nm": 62, "633 nm": 63, "650 nm": 63}, "permittivity_at_633_nm": {"ε1": 0.05, "ε2": 37}, "interband_ε2": {"0.5 eV": 63, "0.75 eV": 44, "1 eV": 34, "1.25 eV": 34, "1.5 eV": 35, "2 eV": 35, "3 eV": 18, "5 eV": 8.5}, "colour_CIELAB": {"L*": 83, "a*": -1, "b*": 3, "C*": 3}, "sunlight_absorbed_by_an_opaque_piece_percent": 40, "daylight_through_a_10_nm_film_percent": 14, "width_of_hyperbolic_range_eV": 0.0, "absorption_of_a_small_sphere_in_water_um2_per_um3": {"400 to 700 nm": 11, "700 to 1350 nm": 3.4}, "mean_interband_ε2_from_800_to_2500_nm": 39}, "structure": {"cell": {"a": 4.21, "b": 9.376, "c": 12.306}, "sites": [["Lu", "2a", 0, 0, 0], ["Lu", "4i", 0, 0, 0.3002], ["Pd", "4h", 0, 0.1838, 0.5], ["Ga", "2d", 0.5, 0, 0.5], ["Ga", "8l", 0, 0.2825, 0.1386], ["Ga", "8l", 0, 0.368, 0.3449]], "relaxed_in": "r²SCAN", "starting_structure": "a calculated one from the Materials Project"}, "ground_state": {"method": "r²SCAN", "program": "dft", "energy_above_hull_meV_per_atom": 0, "magnetic_order": "none"}, "notes_on_the_results": {"notes": ["The free electrons' plasma energy is 2.94 eV (3.3 along a, 2.7 along b and 2.8 along c). The plasmon is given for light polarised along a, where the crystal conducts best. That polarisation's ε₁ first rises through zero at 0.99 eV, but with an ε₂ of 31 that is too damped to count as a plasmon. The lowest zero that is sharp, or has little loss, is the plasmon at 14.84 eV.", "For light polarised along a, the ε₂ of the transitions between bands is already over 1 at 0.3 eV, the lowest energy that is looked at, so no onset is given. A clear window, in which it stays under 1 just above the plasmon, is looked for only where the plasmon lies under 5 eV.", "At 633 nm, by axis, ε is 4.2 + 35i along a, −7.0 + 39i along b and 2.9 + 38i along c. Depending on the polarisation, it reflects 61% along a, 67% along b and 62% along c, a contrast of 6 points.", "The absorption of a small sphere of it in water has no strong, clear peak between 0.5 and 5 eV, but rises to 63 μm² per μm³ by 5 eV. The sphere's plasmon needs ε₁ near −3.5 and a small ε₂.", "From 0.3 eV, the lowest energy that is looked at, to 0.98 eV, ε₁ is negative for one polarisation and positive for another, and that is the widest of several such stretches. But to count as hyperbolic it has to be larger in size than ε₂ in both, and no such range is 0.05 eV wide. Within that stretch it comes nearest at 0.68 eV, where ε is −14 + 56i along a, 19 + 56i along b and 13 + 41i along c."]}, "run_times": {"this_property": ["r²SCAN single point with independent-particle optics (14 atoms, 288 k-points, 144-point k-mesh for the optics, 212 bands, k·p interpolation between the k-points): 3.4 min on 4 vCPUs (AMD EPYC)."]}}